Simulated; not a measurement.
{"formula": "ZnIn2Te3Se", "space_group": "P1", "property": "surface energy and band edges", "of": {"face": "(1 0 1)", "terminations": ["Zn, with Te at 0.64 Å beneath it as cut", "Te, with In at 1.00 Å beneath it as cut"]}, "method": {"name": "r²SCAN+rVV10 on a slab", "program": "dft"}, "notes": ["The cut breaks 4.9 Zn–Te (2.65 to 2.66 Å) and 2.4 In–Te (2.80 Å) bonds per nm², for the two new faces together.", "The slab's two sides differ, so its energy and stress are their means, and any pair of numbers is in the order of the terminations.", "The slab is bare and stoichiometric. A learned potential (PET-OMat) chose its cut.", "The values leave out spin–orbit coupling.", "The remaining notes are on the crystal's structure and ground state.", "The gap in r²SCAN+rVV10 is typically 20 to 30% too narrow, by our tests.", "With spin–orbit coupling a gap in r²SCAN+rVV10 is usually too narrow, so it needn't be nearer the real one than the gap without."], "caution": "Some of these results are doubtful; see the notes after them.", "structure": {"cell": {"a": 6.047, "b": 6.06, "c": 7.409, "alpha": 65.96, "beta": 65.98, "gamma": 89.43}, "sites": [["Zn", "1a", 0, 0, 0], ["In", "1a", 0.2355, 0.7572, 0.4841], ["In", "1a", 0.4818, 0.5195, 0.9975], ["Te", "1a", 0.393, 0.3567, 0.7263], ["Te", "1a", 0.6425, 0.1416, 0.2621], ["Te", "1a", 0.8585, 0.9348, 0.7283], ["Se", "1a", 0.0877, 0.6283, 0.247]], "relaxed_in": "r²SCAN+rVV10", "starting_structure": "a calculated one from the Open Quantum Materials Database", "slab": {"atoms": 28, "thickness_A": 21.6, "surface_cell": {"a": 6.06, "b": 7.42, "gamma": 66.5}}}, "values": {"mean_surface_energy_J_per_m2": null, "ionisation_energy_eV": null, "electron_affinity_eV": null}, "ground_state": {"method": "r²SCAN+rVV10", "program": "dft", "energy_above_hull_meV_per_atom": 9, "magnetic_order": "none"}, "notes_on_the_results": {"notes": ["As cut, the slab has an electric field inside, from a polar cut or from charge that passes between its sides, and it wasn't relaxed. Another termination of this face needn't have one. Such a field tilts a slab's levels, and makes its energy depend on its thickness. So its figures are unreliable, and none is given as a value."], "on_the_method": {"known_error": "None applies, since it gives no value."}}, "run_times": {"this_property": ["The learned potential PET-OMat, first guess at the structure, which DFT may not use (7 atoms): 9 s on 4 vCPUs (AMD EPYC).", "The learned potential PET-OMat, screening and relaxations of candidate slabs, 6 runs (at most 128 atoms): from 36 s (1 face) to 3.4 min (13 faces) on 16 vCPUs, summing to 7.4 min.", "r²SCAN+rVV10 single point, 31 runs: from 16 s (14 atoms, 32 k-points) to 6.9 min (56 atoms, 45 k-points, cell with vacuum) on 16 vCPUs, summing to 47 min.", "r²SCAN+rVV10 single point, 6 runs (7 atoms): from 10 s to 24 s (both of those: 60 k-points) on 4 vCPUs (Intel Xeon), summing to 98 s.", "r²SCAN+rVV10 relaxation in a fixed cell, 2 runs (6 k-points, cell with vacuum): 2.0 min (42 atoms, 7 steps) and 2.5 min (56 atoms, 8 steps) on 16 vCPUs (Intel Xeon).", "r²SCAN+rVV10 single point with band energies (56 atoms, 8 k-points, bands at 17 k-points, cell with vacuum): 3.3 min on 16 vCPUs (Intel Xeon).", "r²SCAN+rVV10 single point with band energies, 2 runs (7 atoms, bands at 1 k-point): 8 s (36 k-points) and 22 s (100 k-points) on 4 vCPUs (Intel Xeon).", "HSE06 single point with band energies (7 atoms, 100 k-points, bands at 3 k-points): 33 s on 32 vCPUs (AMD EPYC).", "HSE06 single point (42 atoms, 2 k-points, cell with vacuum): 71 s on 16 vCPUs (Intel Xeon).", "Together these used 17 vCPU-hours.", "These runs were for 10 cuts of its faces together."]}}